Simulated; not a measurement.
{"formula": "CrSnRuO6", "space_group": "P4_2nm", "property": "refractive index and optical absorption", "method": {"name": "r²SCAN+U by independent particles, moved to HSE06's gap, without excitons, local fields, phonons or spin–orbit coupling", "program": "dft", "known_error": "We have no test on magnets, and in our tests on 54 other crystals with direct gaps over 1.2 eV, it missed the refractive index measured below the gap by 3% on average."}, "notes": ["Spin–orbit coupling, which is left out, may change the gap and this spectrum.", "The onsets share the error of HSE06's gap. In our tests on 44 magnetic insulators of 3d metals, HSE06 missed the measured gap, mostly an edge of absorption, by 0.7 eV on average, and was usually too wide.", "The remaining notes are on the crystal's structure and ground state.", "The magnetic orders were compared without spin–orbit coupling, which is strong on Ru, and can change which is lowest.", "r²SCAN+U can choose the wrong magnetic order, or give one to a crystal that really has none."], "caution": "Some of these results are doubtful; see the notes after them.", "structure": {"cell": {"a": 4.614, "c": 9.216}, "sites": [["Cr", "2a", 0, 0, 0], ["Sn", "2a", 0, 0, 0.3306], ["Ru", "2a", 0, 0, 0.6644], ["O", "4c", 0.1857, 0.1857, 0.8306], ["O", "4c", 0.1974, 0.1974, 0.506], ["O", "4c", 0.199, 0.199, 0.1598]], "relaxed_in": "r²SCAN+U (U = 1 eV on Cr)", "starting_structure": "a calculated one from the Alexandria database"}, "values": {"refractive_index_at_long_wavelengths": 2.73, "electronic_permittivity": 7.44, "refractive_index_at_589_nm": 2.97, "refractive_index_at_589_nm_by_polarisation": {"across c": 2.68, "along c": 3.48}, "birefringence_at_long_wavelengths": 0.157, "birefringence_at_589_nm": 0.804, "abbe_number": null, "onset_of_direct_absorption_at_1_per_μm_eV": 1.28, "onset_above_band_gap_eV": 0.16, "onset_of_direct_absorption_at_10_per_μm_eV": 1.93, "direct_absorption_at_589_nm_per_μm": 13, "efficiency_of_an_ideal_solar_cell_0.5_μm_thick_by_direct_absorption_percent": 27.4}, "ground_state": {"method": "r²SCAN+U", "program": "dft", "energy_above_hull_meV_per_atom": 39, "magnetic_order": "ferrimagnetic"}, "notes_on_the_results": {"notes": ["Every transition is moved up by 1.05 eV, which makes the least direct gap 1.24 eV, as in HSE06. The band gap in HSE06 is 1.12 eV, and without phonons nothing is absorbed between the two.", "The transition across r²SCAN+U's least direct gap, at A, is forbidden or nearly so: its Kane energy 2|p|²/m is under 0.01 eV. No transition at that point up to 3.0 eV higher has a mean Kane energy of 1 eV.", "Some polarisation reaches 1 per μm at 1.27 eV, and at 1.51 eV all of them do, a spread of 0.24 eV. By axis, it is first reached at 1.27 eV across c and 1.51 eV along c.", "Up to 8 eV, the mean ε₂, smoothed, has peaks of 1.6 at 1.4 eV, 7.8 at 2.6 eV, 4.6 at 3.8 eV and 9.1 at 7.4 eV.", "Light of 589 nm lies above the direct gap, so the index there is the real part of a complex one, which we haven't tested and which can change fast with the wavelength. The mean index rises by 0.1866 from 656 to 486 nm, for an Abbe number of 10.5, which doesn't count, since the crystal absorbs at or near those wavelengths.", "Sunlight (AM1.5G) offers 43.7 mA/cm² above the band gap of 1.12 eV, of which a film 500 nm thick on a mirror, with no reflection at its front, absorbs 36.0 by direct transitions. With only the radiative loss of a perfect absorber with that gap, a film's efficiency would be 27.4%. That is as uncertain as the absorption near the edge.", "The shift exceeds the gap that it corrects, so the strength of the absorption near the edge is uncertain. Where that absorption is strong, the index is uncertain too, even at long wavelengths. In a magnet one shift for all transitions is crude, and those within an ion's own shell, which colour many such crystals, are missing.", "HSE06 can hold up moments and open a false gap in a compound of a 4d or 5d metal that is really a metal, as many ruthenates and molybdates are.", "The remaining notes are on the crystal's structure and ground state.", "The crystal has moments on Ru, which has no U, and in our tests on such compounds so narrow a gap in r²SCAN+U was typically a seventh of HSE06's."]}, "run_times": {"this_property": ["HSE06 single point with band energies (18 atoms, 75 k-points, bands at 5 k-points, spin-polarised): 83 s on 16 vCPUs (AMD EPYC).", "r²SCAN+U single point with independent-particle optics, 2 runs (18 atoms, 486 k-points, spin-polarised): 48 s (1 k-point for the optics, 41 empty bands) and 10 min (67 empty bands) on 16 vCPUs (AMD EPYC).", "Together these used 3.2 vCPU-hours."]}}